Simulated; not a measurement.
{"formula": "CsRb2AuO", "space_group": "P4/mmm", "property": "band gap", "method": {"name": "HSE06, without phonons or spin–orbit coupling, but for the values that name the coupling", "program": "dft", "known_error": "In our tests on 27 semiconductors to which it gave under 1 eV, HSE06 missed the measured gap by 0.2 eV on average."}, "notes": ["The change that spin–orbit coupling makes to the gap is from HSE06 made self-consistent with it."], "caution": "The crystal's structure or ground state is in some doubt; see the notes after the results.", "structure": {"cell": {"a": 5.458, "c": 5.707}, "sites": [["Cs", "1a", 0, 0, 0], ["Rb", "2e", 0, 0.5, 0.5], ["Au", "1c", 0.5, 0.5, 0], ["O", "1b", 0, 0, 0.5]], "relaxed_in": "r²SCAN+rVV10", "starting_structure": "a calculated one from the Alexandria database"}, "values": {"band_gap_eV": 0.71, "gap_type": "indirect", "valence_top_at": "Γ", "conduction_bottom_at": "Z", "least_direct_gap_eV": 0.87, "least_direct_gap_at": "X", "band_gap_with_spin_orbit_eV": 0.67, "least_direct_gap_with_spin_orbit_eV": 0.81}, "ground_state": {"method": "r²SCAN+rVV10", "program": "dft", "energy_above_hull_meV_per_atom": 56, "band_gap_eV": 0.0, "band_gap_with_spin_orbit_eV": 0.0, "magnetic_order": "none"}, "notes_on_the_results": {"notes": ["The structure was relaxed as a metal's, since r²SCAN+rVV10 leaves it no gap.", "The remaining notes are on the crystal's structure and ground state.", "The ground state's bands, in r²SCAN+rVV10, touch or overlap only slightly, and that functional can close a real gap."]}, "run_times": {"this_property": ["HSE06 single point with band energies, 2 runs (5 atoms, 5×5×5 k-mesh): 15 s (bands at 4 k-points) and 24 s (bands at 7 k-points) on 16 vCPUs (Intel Xeon).", "HSE06+SOC single point with band energies, 2 runs (5 atoms, 5×5×5 k-mesh): 88 s (bands at 2 k-points) and 93 s (bands at 7 k-points) on 16 vCPUs (Intel Xeon).", "Together these used 59 vCPU-minutes."]}}